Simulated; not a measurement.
{"formula": "MgIn4Ga4", "space_group": "I4/mmm", "property": "orbital make-up of the electronic states", "method": {"name": "r²SCAN, with Löwdin's projections of the states", "program": "our DFT code", "known_error": "In our tests on 61 crystals, our DFT code and VASP agreed within 0.05 eV on a centre and 1 point on a share nine times in ten, but another choice of orbitals often changes a share by 10 to 60% of itself, and typically moves a centre by 0.1 eV, or by 0.3 for an early metal's d and 0.7 for a metal's p."}, "notes": ["Our DFT code projects the states on free atoms' orbitals, made orthogonal by Löwdin's method, and our own script averages over energy, so counts and shares are approximate.", "A shell's centre is the mean energy of the middle 80% of its filled states, over all its element's atoms, and its marks are the means around their 10% and 90% points. Its count includes its share of the bonds, so a formally empty shell has one too.", "Energies are from the Fermi level, and states are counted down to −17 eV. A shell may have gaps between its marks, so its centre is a mean and needn't be a level. Weight in a distant band can pull a mark far out, and the centre too.", "Densities of states are of both spins, and are converged to about 5%, except beside narrow peaks and in dips. Those at the Fermi level are averaged over about 0.1 eV, so beside a steep edge they take in its tail.", "The rest of the states lies in shells that aren't named, such as most elements' outer s, or in no orbital, as between the atoms. Most metals' empty p shells aren't projected on, so their neighbours' counts and shares take in part of that weight.", "These states are calculated without spin–orbit coupling, which would split In 5p."], "structure": {"cell": {"a": 9.308, "c": 4.539}, "sites": [["Mg", "2a", 0, 0, 0], ["In", "8h", 0.3308, 0.3308, 0], ["Ga", "8i", 0.3449, 0, 0]], "relaxed_in": "r²SCAN", "starting_structure": "a calculated one from the Alexandria database"}, "values": {"filled_shells": {"In 5s": {"electrons_per_atom": 1.2, "centre_eV": -4.86, "lower_mark_eV": -9.0, "upper_mark_eV": -1.0}, "In 5p": {"electrons_per_atom": 1.9, "centre_eV": -3.91, "lower_mark_eV": -8.4, "upper_mark_eV": -0.7}, "Ga 4s": {"electrons_per_atom": 1.3, "centre_eV": -5.08, "lower_mark_eV": -9.3, "upper_mark_eV": -1.1}, "Ga 4p": {"electrons_per_atom": 1.8, "centre_eV": -3.86, "lower_mark_eV": -8.5, "upper_mark_eV": -0.7}}, "states_at_the_fermi_level_per_eV_per_atom": 0.36, "mean_states_per_eV_per_atom_in_ranges_from_the_fermi_level": {"−1.5 to 0 eV": 0.39, "−0.3 to 0 eV": 0.35, "0 to 0.3 eV": 0.4, "0 to 1.5 eV": 0.42}, "shares_at_the_fermi_level_percent": {"Ga 4p": 33, "In 5p": 30, "In 5s": 16, "Ga 4s": 14, "the rest": 8}, "states_at_the_fermi_level_per_eV_per_atom_of_its_element": {"In 5s": 0.13, "In 5p": 0.24, "Ga 4s": 0.11, "Ga 4p": 0.27}}, "ground_state": {"method": "r²SCAN", "program": "our DFT code", "energy_above_hull_meV_per_atom": 116, "magnetic_order": "none"}, "notes_on_the_results": {"notes": ["Within 1.5 eV of the Fermi level the density of states, per eV and atom and averaged over about 0.1 eV, is highest (0.49) at +1.00 eV. Within 1.5 eV of the Fermi level it is lowest (0.35) at −0.15 eV."]}, "run_times": {"this_property": ["Our DFT code, r²SCAN single point with density of states (9 atoms, 9×9×9 k-mesh, 16×16×16 k-mesh for the density of states): 28 s on 16 vCPUs (AMD EPYC)."]}}